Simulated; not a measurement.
{"formula": "Ag2Au8Al", "space_group": "C2/m", "property": "Bader charges", "method": {"name": "r²SCAN, with Bader's analysis of the density", "program": "our DFT code", "known_error": "In our tests on over 100 crystals, our DFT code's and VASP's mean charges of an element differed by 0.01 e in the median, and by about 0.3 e at most, in perchlorates, where our DFT code's match a calculation with all the electrons."}, "notes": ["Sites are numbered by element in the order of the structure's list, and are given only where an element's atoms differ by 0.05 e or more.", "A Bader charge is not an oxidation state: in a salt it's usually smaller, and in an alloy it also counts how the atoms share the space.", "Our own script averages the atoms' charges, and gives any maximum of the density on a bond between two like atoms of a non-metal or metalloid to those atoms.", "Electrons between the atoms, as in an electride, count as an atom's unless the density has a maximum there.", "The values leave out spin–orbit coupling."], "values": {"mean_charges_e": {"Ag": 0.25, "Au": -0.28, "Al": 1.77}, "charges_of_unlike_sites_e": {"Au1": -0.3, "Au2": -0.25, "Au3": -0.31, "Au4": -0.28}, "mean_basin_volumes_Å3": {"Ag": 15.6, "Au": 18.8, "Al": 7.8}}, "structure": {"cell": {"a": 14.744, "b": 4.138, "c": 6.441, "beta": 105.59}, "sites": [["Ag", "4i", 0.2768, 0, 0.3683], ["Au", "4i", 0.0893, 0, 0.4331], ["Au", "4i", 0.1782, 0, 0.9082], ["Au", "4i", 0.3642, 0, 0.826], ["Au", "4i", 0.4558, 0, 0.2698], ["Al", "2a", 0, 0, 0]], "relaxed_in": "r²SCAN", "starting_structure": "a calculated one from the Alexandria database"}, "ground_state": {"method": "r²SCAN", "program": "our DFT code", "energy_above_hull_meV_per_atom": 22, "magnetic_order": "none"}, "run_times": {"this_property": ["Our DFT code, r²SCAN single point with Bader charges (11 atoms, 450 k-points): 19 s on 16 vCPUs (Intel Xeon)."]}}